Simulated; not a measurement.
{"formula": "Mg5Sn2", "space_group": "Cmcm", "property": "Mössbauer parameters", "of": {"nucleus": "119Sn"}, "method": {"name": "r²SCAN", "program": "dft", "known_error": "In our tests its isomer shifts missed 27 measured ones by 0.12 mm/s on average, and its splittings were typically a quarter off, and too large for tin(II)."}, "notes": ["The parameters are for atoms at rest. Velocities are for the γ ray of 23.87 keV. The splitting has the sign of eQVzz, for the excited level's tabulated quadrupole moment Q of −132 mb (Stone, IAEA, INDC(NDS)-0833, 2021). A site's number counts its element's sites in the structure's order.", "The isomer shift is against CaSnO₃ or SnO₂, from the density at the nucleus by a straight line that is fitted to the measured shifts of 27 sites. How well it ranks similar crystals hasn't been tested.", "Spin–orbit coupling is left out, which can move the gradients at and beside Sn. In our tests it moved some heavy elements' by next to nothing, and Bi's in Bi₂Se₃ by over half."], "values": {"sites": {"Sn1": {"isomer_shift_mm_per_s": 2.03, "quadrupole_splitting_mm_per_s": 0.47, "Vzz_1e21_V_per_m2": -5.62, "asymmetry": 0.34, "Vzz_axis": "along b (towards a neighbouring Mg)"}, "Sn2": {"isomer_shift_mm_per_s": 2.0, "quadrupole_splitting_mm_per_s": 0.33, "Vzz_1e21_V_per_m2": -4.0, "asymmetry": 0.07, "Vzz_axis": "along b (towards a neighbouring Mg)"}}, "mean_isomer_shift_mm_per_s": 2.02}, "structure": {"cell": {"a": 4.418, "b": 34.01, "c": 4.428}, "sites": [["Mg", "4c", 0, 0.0341, 0.25], ["Mg", "4c", 0, 0.25, 0.25], ["Mg", "4c", 0, 0.4645, 0.25], ["Mg", "4c", 0, 0.677, 0.25], ["Mg", "4c", 0, 0.8922, 0.25], ["Sn", "4c", 0, 0.5927, 0.25], ["Sn", "4c", 0, 0.807, 0.25]], "relaxed_in": "r²SCAN", "starting_structure": "a calculated one from the Alexandria database"}, "ground_state": {"method": "r²SCAN", "program": "dft", "energy_above_hull_meV_per_atom": 85, "magnetic_order": "none"}, "notes_on_the_results": {"notes": ["By Löwdin's projections, Sn1's valence shell holds 1.79 s and 4.26 p electrons, of which the p orbital along the axis of Vzz holds 1.47 electrons, and the two across it 1.39 each on average; Sn2's valence shell holds 1.76 s and 4.25 p electrons, of which the p orbital along the axis of Vzz holds 1.47 electrons, and the two across it 1.39 each on average. These counts move charge from anions to cations, so they compare only between sites with like neighbours, and to about 0.03 electron. In our tests an imbalance of under 0.2 electron followed the gradient poorly. In a few test crystals an s electron was worth about +3.6 mm/s of shift, and a p electron −0.4."]}, "run_times": {"this_property": ["r²SCAN single point with electric field gradients, 2 runs (14 atoms): 14 s (495 k-points) and 29 s (720 k-points) on 16 vCPUs (Intel Xeon).", "r²SCAN single point (14 atoms, 495 k-points): 22 s on 16 vCPUs (Intel Xeon).", "Together these used 17 vCPU-minutes."]}}